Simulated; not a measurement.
{"formula": "PtF4", "space_group": "P2_12_12_1", "property": "relaxed structure and formation energy", "method": {"name": "r²SCAN", "program": "our DFT code", "known_error": "On oxides and halides in our tests, it missed measured formation enthalpies by 0.07 eV per atom and volumes by 1% on average. Its competing phases and elements may have used any of our builds. Put on one zero, their energies agreed within 0.13 meV per atom in nine of ten, but about one magnetic run in fifty ended in another state."}, "notes": ["The values with spin–orbit coupling rest on a further run, with no atom moved. All the others leave it out. In our tests on six compounds, our DFT code and VASP differed by 0.01 eV per atom on average in the coupling's effect on the formation energy.", "The hull is built from a list of measured and predicted phases of these elements, in the same method. Most of those were relaxed by a learned potential and then loosely by DFT, which in a few left the potential's cell as it was.", "In our tests the cohesive energies of 22 transition metals missed by 0.4 eV per atom on average, and a compound carries its elements' errors in proportion.", "A label such as F1 counts that element's sites, in the structure's order.", "The formation energy is relative to fcc Pt and F₂ molecules.", "In our tests on compounds of Rh, Ir, Pd, Pt or Au with oxygen or a halogen, the gap in r²SCAN was typically 30 to 50% narrower than HSE06's, which may itself be too wide.", "With spin–orbit coupling a gap in r²SCAN is usually too narrow, so it needn't be nearer the real one than the gap without."], "values": {"formation_energy_eV_per_atom": -1.391, "energy_above_hull_meV_per_atom": 49, "cohesive_energy_eV_per_atom": 3.23, "band_gap_eV": 1.54, "gap_is_direct": true, "least_direct_gap_eV": 1.54, "density_g_per_cm3": 7.2, "volume_Å3_per_atom": 12.51, "magnetic_order": "none", "formation_energy_with_spin_orbit_eV_per_atom": -1.422, "band_gap_with_spin_orbit_eV": 1.4, "least_direct_gap_with_spin_orbit_eV": 1.43, "dimensions_of_bonding": 3, "is_polar": false, "nearest_neighbours_Å": {"Pt–F": 1.87}, "neighbours": {"Pt": "6 F at 1.87 to 2.06 Å [PtF₆ octahedron, uneven bonds, angles 85 to 98°]", "F1": "2 Pt at 1.98 and 2.05 Å (159° apart)", "F2": "1 Pt at 1.88 Å", "F3": "1 Pt at 1.87 Å", "F4": "2 Pt at 1.96 and 2.06 Å (125° apart)"}, "shortest_distances_of_other_pairs_Å": {"Pt–Pt": 3.56}, "lowest_mixture_of_other_formulas": [{"formula": "PtF5", "space_group": "P2_1/c", "share_of_atoms": 0.6, "formation_energy_eV_per_atom": -1.313, "structure_is_from": "the Materials Project"}, {"formula": "PtF3", "space_group": "R-3c", "share_of_atoms": 0.4, "formation_energy_eV_per_atom": -1.296, "structure_is_by_analogy": true}], "energy_above_that_mixture_meV_per_atom": -85}, "measured": ["Measured on PtF4 (Fdd2): density 7.08 g/cm³.", "Measured on PtF4 (Fdd2): formation enthalpy -681.2 kJ/mol (at 298 K, by solution calorimetry).", "Measured on PtF4 (Fdd2): volume 12.71 Å³/atom (293 K, diffraction)."], "structure": {"cell": {"a": 5.485, "b": 4.946, "c": 9.224}, "sites": [["Pt", "4a", 0.117, 0.0922, 0.1295], ["F", "4a", 0.0897, 0.7679, 0.5302], ["F", "4a", 0.1147, 0.7772, 0.0162], ["F", "4a", 0.1717, 0.0695, 0.7628], ["F", "4a", 0.1475, 0.4316, 0.2574]], "relaxed_in": "r²SCAN", "before_relaxation": {"source": "a calculated one from the Open Quantum Materials Database", "space_group": "P2_12_12_1", "cell": {"a": 5.04, "b": 5.13, "c": 8.761}, "sites": [["Pt", "4a", 0.1239, 0.0836, 0.1322], ["F", "4a", 0.0468, 0.8168, 0.5255], ["F", "4a", 0.1078, 0.7758, 0.0126], ["F", "4a", 0.1671, 0.1033, 0.774], ["F", "4a", 0.1749, 0.4246, 0.2542]]}}, "notes_on_the_results": {"notes": ["DFT reaches this structure both by itself and after a learned potential has taken the relaxation's first steps. No distortion of lower symmetry was looked for, except any that an order of spins or orbitals brings, so the crystal may be unstable against one.", "Through its 6 F, Pt shares corners with 4 Pt (Pt–F–Pt 125 to 159°).", "The crystal lies 49 meV per atom above another structure of this formula, a measured one (COD 4030430) in space group Fdd2. That structure has a formation energy of −1.440 eV per atom and 12.7 Å³ per atom, and is listed with 10 atoms in its primitive cell. On its own mesh of k-points, that structure's gap is 1.8 eV in r²SCAN.", "No moments survive from a start with parallel spins.", "The band gap is direct, at Γ."]}, "run_times": {"relaxation_and_ground_state": ["The learned potential PET-MAD, first guess at the structure, which DFT may not use (20 atoms): 14 s on 4 vCPUs (Intel Xeon).", "Our DFT code, r²SCAN single point, 4 runs (20 atoms): from 7 s (24 k-points) to 26 s (150 k-points) on 4 vCPUs (AMD EPYC), summing to 70 s.", "Our DFT code, r²SCAN relaxation, 3 runs (20 atoms): from 12 s (24 k-points, 2 steps) to 21 s (36 k-points, 6 steps) on 4 vCPUs (AMD EPYC), summing to 53 s.", "Our DFT code, r²SCAN single point with band energies (20 atoms, 36 k-points, bands at 70 k-points): 12 s on 16 vCPUs (AMD EPYC).", "Our DFT code, r²SCAN single point with band energies (20 atoms, 36 k-points, bands at 4 k-points): 12 s on 4 vCPUs (AMD EPYC).", "Our DFT code, r²SCAN+SOC single point with band energies, 2 runs (20 atoms, 24 k-points): 12 s (with a search for the band edges over many further k-points) and 16 s (bands at 11 k-points) on 16 vCPUs (AMD EPYC).", "Together these used 21 vCPU-minutes."]}}